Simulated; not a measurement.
{"formula": "Ti3O5F", "space_group": "P-1", "property": "Bader charges", "method": {"name": "r²SCAN+U (U = 1.4 eV on Ti), with Bader's analysis of the density", "program": "our DFT code", "known_error": "In our tests on over 100 crystals, our DFT code's and VASP's mean charges of an element differed by 0.01 e in the median, and by about 0.3 e at most, in perchlorates, where our DFT code's match a calculation with all the electrons."}, "notes": ["Sites are numbered by element in the order of the structure's list, and are given only where an element's atoms differ by 0.05 e or more.", "A Bader charge is not an oxidation state: in a salt it's usually smaller, and in an alloy it also counts how the atoms share the space.", "Our own script averages the atoms' charges, and gives any maximum of the density on a bond between two like atoms of a non-metal or metalloid to those atoms.", "The remaining notes are on the crystal's structure and ground state.", "The crystal's structure is within 0.1 Å of space group C2/m.", "r²SCAN+U can choose the wrong magnetic order, or give one to a crystal that really has none.", "A U can give moments to a compound with one d electron that really has none, as it does the metal SrVO₃, and VO₂, whose ions really pair.", "With a U, an order of the d orbitals can distort a crystal far more than it really does."], "caution": "The crystal's structure or ground state is in some doubt; see the notes after the results.", "structure": {"cell": {"a": 5.543, "b": 5.564, "c": 7.338, "alpha": 71.07, "beta": 70.71, "gamma": 70.85}, "sites": [["Ti", "1a", 0, 0, 0], ["Ti", "1b", 0, 0, 0.5], ["Ti", "2i", 0.3256, 0.329, 0.1569], ["Ti", "2i", 0.3528, 0.3539, 0.6772], ["O", "2i", 0.0266, 0.6246, 0.677], ["O", "2i", 0.2437, 0.2372, 0.9602], ["O", "2i", 0.3029, 0.6944, 0.0007], ["O", "2i", 0.3641, 0.9751, 0.3276], ["O", "2i", 0.435, 0.4325, 0.3747], ["F", "2i", 0.1135, 0.1072, 0.6953]], "relaxed_in": "r²SCAN+U (U = 1.4 eV on Ti)", "starting_structure": "a calculated one from the Alexandria database"}, "values": {"mean_charges_e": {"Ti": 2.31, "O": -1.23, "F": -0.79}, "charges_of_unlike_sites_e": {"Ti1": 2.12, "Ti2": 2.14, "Ti3": 2.41, "Ti4": 2.39, "O1": -1.23, "O2": -1.22, "O3": -1.26, "O4": -1.25, "O5": -1.19}, "mean_basin_volumes_Å3": {"Ti": 7.3, "O": 12.8, "F": 11.7}}, "ground_state": {"method": "r²SCAN+U", "program": "our DFT code", "energy_above_hull_meV_per_atom": 20, "magnetic_order": "ferromagnetic", "kind_of_order_is_decided_in_this_method": false}, "notes_on_the_results": {"notes": ["The remaining notes are on the crystal's structure and ground state.", "The crystal's relaxation began in space group C2/m with 18 atoms in the primitive cell, and didn't keep that symmetry.", "The crystal lies 20 meV per atom above another structure of this formula, one built by analogy with a form of V₃O₅F, in space group Pmn2_1.", "The magnetic order is undecided, since the lowest states are too close to rank with confidence.", "The gap depends on the order: in r²SCAN+U and on the same k-points, another state, with opposed spins and no net moment, has a gap that is 0.15 eV wider."]}, "run_times": {"this_property": ["Our DFT code, r²SCAN+U single point with Bader charges (18 atoms, 256 k-points, spin-polarised): 85 s on 16 vCPUs (AMD EPYC)."]}}